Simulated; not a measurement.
{"formula": "Ni4PdN", "space_group": "C2/c", "property": "plasma frequency and Fermi velocity", "method": {"name": "r²SCAN", "program": "The DFT code and BoltzTraP2 26.3.1", "known_error": "In our tests on 28 metals, its plasma frequencies missed the measured ones by 13% in the median and were mostly too high, most of all in the magnets Fe and FeSn, at 1.7 and 2.6 times the measured."}, "notes": ["BoltzTraP2 interpolated the bands from 1146 irreducible k-points. The sums over the Fermi surface are at 300 K, without spin–orbit coupling. The plasma frequency is Drude's, unscreened. All electrons are taken to have one mean free path λ, which isn't calculated. Correlations that make electrons heavier are left out."], "structure": {"cell": {"a": 11.427, "b": 4.595, "c": 5.083, "beta": 106.17}, "sites": [["Ni", "8f", 0.0979, 0.0848, 0.9367], ["Ni", "8f", 0.2019, 0.4148, 0.6526], ["Pd", "4e", 0, 0.3969, 0.25], ["N", "4c", 0.25, 0.25, 0]], "relaxed_in": "r²SCAN", "starting_structure": "a calculated one from the Alexandria database"}, "values": {"plasma_frequency_eV": 2.39, "rms_fermi_velocity_1e5_m_per_s": 1.69, "resistivity_times_mean_free_path_1e-16_ohm_m2": 16.0, "lowest_plasma_frequency_eV": 1.93, "highest_plasma_frequency_eV": 2.68, "resistivity_times_mean_free_path_along_best_axis_1e-16_ohm_m2": 13.3, "resistivity_times_mean_free_path_along_worst_axis_1e-16_ohm_m2": 22.3}, "ground_state": {"method": "r²SCAN", "program": "dft", "energy_above_hull_meV_per_atom": 60, "magnetic_order": "none"}, "notes_on_the_results": {"notes": ["The plasma frequency is 2.68 eV along b, 2.50 at 5° from a and 1.93 at 5° from the normal to the ab plane, with a root mean square of 2.39. On their own k-mesh, these sums have 0.82 states per eV and atom at the Fermi level.", "The resistivity times λ is 13.3 × 10⁻¹⁶ Ω m² along b, 15.0 along a and 22.3 normal to the ab plane, with a harmonic mean of 16.0."]}, "run_times": {"this_property": ["r²SCAN single point with band energies, 6 runs (12 atoms, 360 k-points): from 12 s (bands at 152 k-points) to 27 s (bands at 320 k-points) on 16 vCPUs, summing to 1.9 min.", "BoltzTraP2, band interpolation and Boltzmann transport, 3 runs (12 atoms, 10 bands): from 7 s (152 irreducible k-points) to 12 s (1,146 irreducible k-points) on 4 vCPUs (AMD EPYC), summing to 27 s.", "Together these used 32 vCPU-minutes."]}}